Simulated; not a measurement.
{"step": "CH2CHCH* → CHCHCH* + H*", "face": "Pt(111)", "about": "Part of a network of reactions for the thermal atomic layer deposition of Pt on itself. The slab was cut from the crystal at rev-vdW-DF2's lattice (a = 3.954 Å), and is 6.8 Å thick, with its lowest 50% of atoms held. In rev-vdW-DF2's tests of this slab with Cl, CO and an adatom, a finer k-mesh than the energies' moved an energy of adsorption by up to 0.02 eV (1.5%), a wider cell (where the site was the same) by 0.03 eV (1.7%), and more held layers by 0.04 eV (2.7%), where the percentages are of those energies' mean size.", "method": "Plane-wave PAW DFT in our DFT code. rev-vdW-DF2 made the structures and vibrations, from starts that learned potentials proposed, and r²SCAN+rVV10, optB88-vdW and RPBE are single points on those structures. optB88-vdW is close kin to rev-vdW-DF2, so their agreement shows little, and RPBE has no dispersion, so it binds large fragments too weakly. A star marks what is adsorbed. Each fragment is alone in its cell on a clean face, where a film that grows is crowded and rough. Energies are electronic, with no zero-point energy unless they say so. The slab is Pt76, with its lowest 38 atoms held, in a cell of 1.29 nm² by 22.5 Å, with a dipole correction. Its k-mesh is 2×2 shifted for structures and 3×3 shifted for energies, which are extrapolated from a Gaussian smearing of 0.2 eV. Each energy had a search for lower electronic states. rev-vdW-DF2's also tested for a magnet, and the other methods have spin only where it found one. Wavenumbers are with the slab held still, so by the reduced mass the stretch of a bond to one of its atoms is too low, by up to about half where that atom is much the lighter. Reactants and products are each at their lowest found, and apart, from runs that aren't among those timed here. Atoms count as bonded within 1.22 times the sum of their covalent radii plus 0.1 Å, and hollows of different stacking aren't told apart.", "search": "The learned potential PET-MAD began 18 scans and 40 guesses with the bonds half made, and refined the lowest, which it also tried at 24 other places. Another learned potential climbed from 32 copies of the lowest tops. DFT tried 2 of the lowest paths, and a lower one may exist. Moves between sites and conformers are taken to be faster than the step. One calculator jumped between all these structures, which is the likely cause of any warning on its trajectory's energy.", "known_errors": ["Against 15 barriers of small molecules on Ru, Rh, Ir and NiAl, derived from measurements (three are those of functionals that match molecular beams, one of them RPBE), the mean absolute error was 0.41 eV (46% of the mean size) in rev-vdW-DF2, 0.50 (55%) in r²SCAN+rVV10, 0.35 (39%) in optB88-vdW and 0.16 (18%) in RPBE. On average rev-vdW-DF2 put the 7 from the gas 0.56 eV (77%) too low, the 5 splittings on the surface 0.29 eV (31%) too low and the 3 recombinations 0.28 eV (22%) too high. In rev-vdW-DF2, 29 differences between them of over 0.2 eV (0.87 on average) were 58% off, and 86% had the right sign. So rev-vdW-DF2 missed our pass mark (0.2 eV and 25%, with differences under 50% off and 85% right in sign). RPBE met it. Trends between faces are barely tested. No measured case had a halogen, a precursor or a large ligand, or was on Mo or a silicide.", "A random 162 steps were searched again on PET-MAD alone, about three times as hard and from another seed. In rev-vdW-DF2 its top was over 0.1 eV lower (about 14% of a typical barrier) in 24, and that much higher in 11. Only 10 of the lower ones were converged saddles that lead to the products, and those were at most 0.5 eV lower.", "As a test of the program alone, VASP made r²SCAN+rVV10 single points on the same structures for 1099 steps of smaller fragments without spin. Its barriers differed from our DFT code's by a mean 0.004 eV (0.6% of their mean size), and by at most 0.03."], "outcome": "The top is a saddle that was converged on DFT's forces, with a negative curvature along its mode. DFT relaxations from its two sides gave the structures before and after it. Those could stop at 0.05 eV/Å, so either may be a shelf and no true minimum.", "top_above_the_reactants_eV": {"rev-vdW-DF2": 0.8, "r²SCAN+rVV10": 0.71, "optB88-vdW": 0.92, "RPBE": 0.92, "range": "0.21 eV, 25% of their mean size (0.21 eV without RPBE)"}, "reaction_energy_eV": {"rev-vdW-DF2": 0.14, "r²SCAN+rVV10": -0.01, "optB88-vdW": 0.26, "RPBE": 0.27, "range": "0.28 eV, 165% of their mean size (0.27 eV without RPBE)", "signs": "too near zero to tell"}, "rates": {"about": "By transition-state theory, at kT/h over the highest in free energy of the top and the two sides, with no tunnelling, diffusion or count of equivalent paths. Where two fragments meet, a constant is per site, and is to be multiplied by both coverages. The adsorbate's atoms vibrate harmonically on a rigid slab, with imaginary modes and those under 50 cm⁻¹ raised to that, which understates the entropy of what is loosely bound.", "°C": [200, 300, 400], "forward": {"rev-vdW-DF2_zero_point_change_to_the_top_eV": -0.13, "rev-vdW-DF2_prefactor_over_the_top_at_300_°C_per_s": "9.1e+12", "log10_rate_constant_per_s": {"rev-vdW-DF2": [5.7, 7.1, 8.0], "r²SCAN+rVV10": [6.6, 7.8, 8.6], "optB88-vdW": [4.5, 6.0, 7.1], "RPBE": [4.4, 6.0, 7.1], "range": [2.2, 1.8, 1.5], "range_without_RPBE": [2.1, 1.8, 1.5]}}, "backward": {"rev-vdW-DF2_zero_point_change_to_the_top_eV": 0.02, "rev-vdW-DF2_prefactor_over_the_top_at_300_°C_per_s": "9.0e+12", "log10_rate_constant_per_s": {"rev-vdW-DF2": [5.7, 7.0, 7.9], "r²SCAN+rVV10": [5.0, 6.4, 7.4], "optB88-vdW": [5.7, 7.0, 7.9], "RPBE": [5.7, 7.0, 7.9], "range": [0.7, 0.6, 0.5], "range_without_RPBE": [0.7, 0.6, 0.5]}}}, "in_rev-vdW-DF2": {"apart": {"CH2CHCH*": "C to 2 Pt; C to 1 Pt (×2)", "CHCHCH*": "C to 2 Pt (×2); C to 1 Pt", "H*": "H to 3 Pt"}, "along_the_path": {"before": {"eV_against_the_top_on_the_structures_mesh": -0.69, "parting_C5–H7_Å": 1.09, "bonded": "C to 2 Pt; C to 1 Pt (×2)"}, "top": {"eV_against_the_top_on_the_structures_mesh": 0.0, "parting_C5–H7_Å": 1.54, "bonded": "C to 2 Pt (×2); C to 1 Pt; H to 1 Pt"}, "after": {"eV_against_the_top_on_the_structures_mesh": -0.55, "parting_C5–H7_Å": 2.92, "bonded": "C to 2 Pt (×2); C to 1 Pt; H to 2 Pt"}}, "at_the_top": {"bonds_to_the_slab_Å": {"C1–Pt(s)": [2.02, 2.11], "C3–Pt(s)": [2.19], "C5–Pt(s)": [2.11, 2.16], "H7–Pt(s)": [1.64]}, "own_bonds_Å": {"C1–H2": 1.1, "C1–C3": 1.46, "C3–H4": 1.1, "C3–C5": 1.44, "C5–H6": 1.09}, "bader_charge_e": -0.03, "bader_charges_e": {"C1": -0.13, "H2": 0.08, "C3": -0.04, "H4": 0.07, "C5": -0.16, "H6": 0.08, "H7": 0.08}, "work_function_eV": {"clean": 5.95, "with_it": 5.24}, "d_band_centre_of_the_bonded_atoms_when_clean_eV": -2.18, "largest_move_of_a_slab_atom_Å": 0.22, "wavenumbers_cm-1": "808i 211 283 334 410 458 503 552 656 737 848 949 953 1095 1160 1218 1334 1908 2972 3007 3040", "structure_Å": "C1 0.00 0.00 1.58; H2 0.30 -0.71 2.37; C3 -0.76 1.17 2.01; H4 -1.50 1.02 2.82; C5 -0.47 2.54 1.67; H6 -0.96 3.30 2.27; H7 1.01 2.94 1.80; Pt(s) -1.07 -1.14 0.17; Pt(s) 1.27 0.36 0.06; Pt(s) -1.61 1.67 0.05; Pt(s) 0.88 3.20 0.19"}}, "run_times": ["a search for a fragment's poses with the learned potential PET-MAD (83 atoms): 351 s on 16 vCPUs (AMD EPYC).", "a search for a step's saddles with the learned potential PET-MAD (83 atoms): 629 s on 16 vCPUs (Intel Xeon).", "rev-vdW-DF2 search for a saddle and its ends in our DFT code, with the learned potential PET-MAD choosing the steps (83 atoms): 947 s on 16 vCPUs (AMD EPYC).", "rev-vdW-DF2 relaxation of a slab in our DFT code (76 atoms): 85 s on 16 vCPUs (Intel Xeon).", "rev-vdW-DF2 single point on a slab in our DFT code, with a search for lower electronic states, 3 runs (76 to 83 atoms): 46 to 523 s each on 16 vCPUs (AMD EPYC, Intel Xeon).", "r²SCAN+rVV10 single point on a slab in our DFT code, with a search for lower electronic states, 2 runs (76 to 83 atoms): 208 to 1,213 s each on 16 vCPUs (AMD EPYC, Intel Xeon).", "optB88-vdW single point on a slab in our DFT code, with a search for lower electronic states, 2 runs (76 to 83 atoms): 71 to 127 s each on 16 vCPUs (AMD EPYC).", "RPBE single point on a slab in our DFT code, with a search for lower electronic states, 2 runs (76 to 83 atoms): 64 to 78 s each on 16 vCPUs (AMD EPYC).", "searches for saddles and their ends with a learned potential, and not DFT (83 atoms): 17 s on one shared H100.", "rev-vdW-DF2 force constants of an adsorbate by finite differences in our DFT code, 2 runs (83 atoms): 403 to 680 s each on 16 vCPUs (AMD EPYC)."]}